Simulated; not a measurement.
{"formula": "HgCdSe2", "space_group": "Pmn2_1", "property": "band gap", "method": {"name": "HSE06, without phonons or spin–orbit coupling, but for the values that name the coupling", "program": "dft"}, "notes": ["The change that spin–orbit coupling makes to the gap is from HSE06 made self-consistent with it.", "In our tests on 16 gaps under 4 eV, HSE06 with the coupling was 0.2 eV narrower than measured on average, and it can be 1 eV narrower in an ionic crystal.", "The remaining notes are on the crystal's structure and ground state.", "The ground state's two gaps alone don't show whether spin–orbit coupling has inverted the bands."], "values": {"band_gap_eV": 0.64, "gap_type": "direct", "valence_top_at": "Γ", "conduction_bottom_at": "Γ", "least_direct_gap_eV": 0.64, "band_gap_with_spin_orbit_eV": 0.53, "least_direct_gap_with_spin_orbit_eV": 0.53}, "structure": {"cell": {"a": 4.334, "b": 7.478, "c": 7.086}, "sites": [["Hg", "2a", 0, 0.085, 0], ["Cd", "2a", 0, 0.4171, 0.4987], ["Se", "2a", 0, 0.0841, 0.6236], ["Se", "2a", 0, 0.4206, 0.1254]], "relaxed_in": "r²SCAN+rVV10", "starting_structure": "a calculated one from the Alexandria database"}, "ground_state": {"method": "r²SCAN+rVV10", "program": "dft", "energy_above_hull_meV_per_atom": 18, "band_gap_eV": 0.15, "band_gap_with_spin_orbit_eV": 0.07, "magnetic_order": "none"}, "notes_on_the_results": {"on_the_method": {"known_error": "In our tests on 27 semiconductors to which it gave under 1 eV, HSE06 missed the measured gap by 0.2 eV on average."}}, "run_times": {"this_property": ["HSE06 single point with band energies, 4 runs (8 atoms): from 24 s (45 k-points, bands at 2 k-points) to 52 s (72 k-points, bands at 4 k-points) on 16 vCPUs (AMD EPYC), summing to 2.6 min.", "HSE06+SOC single point (8 atoms, 45 k-points): 2.2 min on 16 vCPUs (AMD EPYC).", "HSE06+SOC single point with band energies (8 atoms, 45 k-points, bands at 7 k-points): 3.3 min on 32 vCPUs (AMD EPYC).", "Together these used 3.0 vCPU-hours."]}}